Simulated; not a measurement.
{"formula": "Bi2CdCoO6", "space_group": "P1", "property": "refractive index and optical absorption", "method": {"name": "r²SCAN+U by independent particles, moved to HSE06's gap, without excitons, local fields, phonons or spin–orbit coupling", "program": "dft", "known_error": "We have no test on magnets, and in our tests on 54 other crystals with direct gaps over 1.2 eV, it missed the refractive index measured below the gap by 3% on average."}, "notes": ["In a magnet one shift for all transitions is crude, and those within an ion's own shell, which colour many such crystals, are missing. If p, d or f levels of Bi form a band edge, spin–orbit coupling mixes them, which can brighten a weak or forbidden transition, though not one that parity forbids.", "Spin–orbit coupling, which is left out, narrows the band gap by an estimated 0.05 eV, and may move the onsets by as much.", "The onsets share the error of HSE06's gap. In our tests on 44 magnetic insulators of 3d metals, HSE06 missed the measured gap, mostly an edge of absorption, by 0.7 eV on average, and was usually too wide.", "The remaining notes are on the crystal's structure and ground state.", "In our tests on oxides, the gap in r²SCAN with a U missed measured ones by 0.5 eV on average, and was about as often too wide as too narrow.", "r²SCAN+U can choose the wrong magnetic order, or give one to a crystal that really has none.", "With a U, an order of the d orbitals can distort a crystal far more than it really does."], "caution": "The crystal's structure or ground state is in some doubt; see the notes after the results.", "structure": {"cell": {"a": 5.564, "b": 5.579, "c": 6.004, "alpha": 117.53, "beta": 90.1, "gamma": 119.83}, "sites": [["Bi", "1a", 0, 0, 0], ["Bi", "1a", 0.484, 0.967, 0.4501], ["Cd", "1a", 0.2706, 0.5407, 0.8115], ["Co", "1a", 0.7867, 0.5786, 0.3713], ["O", "1a", 0.083, 0.5035, 0.1823], ["O", "1a", 0.194, 0.0518, 0.644], ["O", "1a", 0.4275, 0.0958, 0.1759], ["O", "1a", 0.5955, 0.785, 0.644], ["O", "1a", 0.675, 0.7549, 0.1796], ["O", "1a", 0.8554, 0.4504, 0.6442]], "relaxed_in": "r²SCAN+U (U = 2.3 eV on Co)", "starting_structure": "a calculated one from the Alexandria database"}, "values": {"refractive_index_at_long_wavelengths": 2.49, "electronic_permittivity": 6.22, "refractive_index_at_589_nm": 3.51, "refractive_index_at_589_nm_by_polarisation": {"at 25° from a": 3.22, "at 10° from c": 3.54, "at 33° from b": 3.76}, "birefringence_at_long_wavelengths": 0.092, "birefringence_at_589_nm": 0.539, "abbe_number": null, "onset_of_direct_absorption_at_1_per_μm_eV": 2.02, "onset_above_band_gap_eV": 0.21, "onset_of_direct_absorption_at_10_per_μm_eV": 2.11, "direct_absorption_at_589_nm_per_μm": 9.0, "efficiency_of_an_ideal_solar_cell_0.5_μm_thick_by_direct_absorption_percent": 20.1}, "ground_state": {"method": "r²SCAN+U", "program": "dft", "energy_above_hull_meV_per_atom": 65, "magnetic_order": "antiferromagnetic"}, "notes_on_the_results": {"notes": ["Every transition is moved up by 0.62 eV, which makes the least direct gap 1.92 eV, as in HSE06. The band gap in HSE06 is 1.82 eV, and without phonons nothing is absorbed between the two.", "The transition across r²SCAN+U's least direct gap is weak: its Kane energy 2|p|²/m is 0.01 eV, as a mean over polarisations. No transition at that point up to 3.0 eV higher has a mean Kane energy of 1 eV.", "The polarisations' onsets lie close together: their spread, from where one reaches 1 per μm to where all do, is 0.06 eV.", "Up to 9 eV, the mean ε₂, smoothed by 0.1 eV, has peaks of 7.0 at 2.3 eV, 4.5 at 5.1 eV and 6.7 at 6.8 eV.", "Light of 589 nm lies above the direct gap, so the index there is the real part of a complex one, which we haven't tested and which can change fast with the wavelength. The mean index doesn't rise from 656 nm to 486, where it is 2.96 and 2.27, so it has no Abbe number.", "Sunlight (AM1.5G) offers 19.2 mA/cm² above the band gap of 1.82 eV, of which a film 500 nm thick on a mirror, with no reflection at its front, absorbs 14.4 by direct transitions. With only the radiative loss of a perfect absorber with that gap, a film's efficiency would be 20.1%.", "The remaining notes are on the crystal's structure and ground state.", "The crystal's structure is within 0.1 Å of space group R3.", "The crystal's relaxation began in space group R3 with 10 atoms in the primitive cell, and didn't keep that symmetry."]}, "run_times": {"this_property": ["HSE06 single point with band energies (20 atoms, 32 k-points, bands at 2 k-points, spin-polarised): 2.8 min on 16 vCPUs (Intel Xeon).", "r²SCAN+U single point with independent-particle optics (20 atoms, 144 k-points, 72-point k-mesh for the optics, 173 bands, k·p interpolation between the k-points, spin-polarised): 2.4 min on 16 vCPUs (Intel Xeon).", "r²SCAN+U single point with independent-particle optics (20 atoms, 144 k-points, 1 k-point for the optics, 36 empty bands, spin-polarised): 5.5 min on 16 vCPUs (Intel Xeon).", "Together these used 2.9 vCPU-hours."]}}